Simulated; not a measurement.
{"formula": "TlPu(AsO4)2", "space_group": "C2/m", "property": "electric field gradients and quadrupole couplings", "method": {"name": "r²SCAN+U (U = 1 eV on Pu)", "program": "dft", "known_error": "In our tests on 74 crystals, none a known magnet or with a U, 83 quadrupole couplings lay typically 10% from the measured ones, but small ones can be far off, and in four salts with nearly degenerate d orbitals Fe's Mössbauer splittings were mostly 1.6 to 3 times too large."}, "notes": ["The gradients are for atoms at rest. Vzz is the tensor's principal value of largest size. A coupling is the size of eQVzz/h, for the isotope's tabulated quadrupole moment Q (Stone, IAEA, INDC(NDS)-0833, 2021). A site's number counts its element's sites in the structure's order.", "Spin–orbit coupling is left out, which can move the gradients at and beside Tl and Pu. In our tests it moved some heavy elements' by next to nothing, and Bi's in Bi₂Se₃ by over half.", "We haven't compared a gradient at Tl with measurement, so the known error doesn't cover it.", "The gradients are those of the magnetic state, whose order, uneven filling of the orbitals or slight distortion can give a site a gradient or an asymmetry that the structure's symmetry forbids. Where it makes a site's atoms differ, the largest is given. An NQR line leaves out the hyperfine field of that order, which would split it.", "The remaining notes are on the crystal's structure and ground state.", "r²SCAN+U can choose the wrong magnetic order, or give one to a crystal that really has none."], "caution": "The crystal's structure or ground state is in some doubt; see the notes after the results.", "values": {"sites": {"Tl": {"Vzz_1e21_V_per_m2": -8.5, "asymmetry": 0.07}, "Pu": {"Vzz_1e21_V_per_m2": null}, "As": {"Vzz_1e21_V_per_m2": -12.0, "asymmetry": 0.25, "Vzz_axis": "towards a neighbouring O", "isotope": "75As", "quadrupole_coupling_size_MHz": 90.5, "highest_NQR_line_MHz": 45.7}, "O1": {"Vzz_1e21_V_per_m2": 11.7, "asymmetry": 0.37, "isotope": "17O", "quadrupole_coupling_size_MHz": 7.23, "highest_NQR_line_MHz": 2.11}, "O2": {"Vzz_1e21_V_per_m2": 14.8, "asymmetry": 0.1, "isotope": "17O", "quadrupole_coupling_size_MHz": 9.13, "highest_NQR_line_MHz": 2.73}, "O3": {"Vzz_1e21_V_per_m2": 11.7, "asymmetry": 0.3, "isotope": "17O", "quadrupole_coupling_size_MHz": 7.23, "highest_NQR_line_MHz": 2.13}}}, "structure": {"cell": {"a": 8.748, "b": 5.729, "c": 8.422, "beta": 93.81}, "sites": [["Tl", "2a", 0, 0, 0], ["Pu", "2c", 0, 0, 0.5], ["As", "4i", 0.3695, 0, 0.7148], ["O", "4i", 0.2383, 0, 0.5529], ["O", "4i", 0.3028, 0, 0.8907], ["O", "8j", 0.0191, 0.2606, 0.3179]], "relaxed_in": "r²SCAN+U (U = 1 eV on Pu)", "starting_structure": "a calculated one from the Alexandria database"}, "ground_state": {"method": "r²SCAN+U", "program": "dft", "energy_above_hull_meV_per_atom": 99, "magnetic_order": "ferromagnetic", "kind_of_order_is_decided_in_this_method": false}, "notes_on_the_results": {"notes": ["In 10²¹ V/m², Vzz comes out as +5.89 (asymmetry 0.45) at Pu. That isn't given as a value, since the f shell may be partly filled, and this calculation can't be relied on for which of its orbitals are filled.", "By Löwdin's projections, As's p orbital along the axis of Vzz holds 0.65 electrons, and the two across it 0.66 each on average. These counts move charge from anions to cations, so they compare only between sites with like neighbours, and to about 0.03 electron. In our tests an imbalance of under 0.2 electron followed the gradient poorly.", "The remaining notes are on the crystal's structure and ground state.", "The ground state's moments on plutonium are the spins alone, without the orbital moments that spin–orbit coupling brings. The real moments on plutonium, and their order, may be quite different, or they may vanish.", "The magnetic order is undecided, since the lowest states are too close to rank with confidence.", "The gap depends on the order: in r²SCAN+U and on the same k-points, another state, with opposed spins and no net moment, has a gap that is 0.05 eV wider.", "The electrons with a U may settle in several states, and this is the lowest that a search found in this cell."]}, "run_times": {"this_property": ["r²SCAN+U single point with electric field gradients (12 atoms, 196 k-points, spin-polarised): 36 s on 16 vCPUs (Intel Xeon).", "r²SCAN+U single point (12 atoms, 196 k-points, spin-polarised): 35 s on 16 vCPUs (Intel Xeon).", "Together these used 19 vCPU-minutes."]}}